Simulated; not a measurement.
{"formula": "Ti3Sb", "space_group": "Pm-3n", "property": "phonon spectrum", "method": {"name": "harmonic phonons by finite displacements in r²SCAN", "program": "The DFT code for the forces and phonopy 4.13 for the interpolation, with our own scripts for the force constants and sums", "known_error": "In our tests on crystals that r²SCAN makes magnetic metals, the highest optical frequency at Γ, without any longitudinal shift, was typically 4% from the measured one and at worst 19% (12 crystals), but it gave a stable ferromagnet (hcp Co) a large imaginary mode in two programs."}, "notes": ["The force constants are from frozen waves at 5 distinct wavevectors, on a superlattice that is at least 14 Å across.", "The electrons are smeared by 0.15 eV, which weakens any anomaly that comes from the Fermi surface.", "The sums over the modes are given whether or not the crystal survives to each temperature, and leave out anharmonicity, thermal expansion, the electrons' part and the spins' part.", "The k-points can move a metal's low modes far: in our tests a denser mesh raised one by half in one metal, and made a large imaginary one real in another.", "The spectrum is that of this magnetic state, and weak moments that the real metal lacks could hide an instability.", "An instability that the Fermi surface causes between the calculated wavevectors could be missed, as could a weak one to a uniform strain.", "The Debye temperature is that of a Debye spectrum with the same mean frequency, and can lie far from the usual one, which rests on the sound waves.", "The dispersion's lines are in the reciprocal axes of the conventional cell, and run from Γ up to the wave that doubles the primitive cell. A point with * is interpolated, which is least sure for the lowest branches, and can make a real mode imaginary.", "The values leave out spin–orbit coupling.", "The remaining notes are on the crystal's structure and ground state.", "r²SCAN can give a metal moments that are too large, or that the real one lacks, and can choose the wrong order."], "caution": "Some of these results are doubtful; see the notes after them.", "values": {"has_imaginary_modes": false, "highest_frequency_cm-1": 275, "optical_frequencies_at_gamma_cm-1": [101, 101, 101, 170, 170, 170, 178, 178, 178, 187, 187, 187, 207, 207, 207, 223, 223, 223, 250, 250, 275], "frequencies_at_zone_boundary_cm-1": {"X": [77, 77, 82, 82, 138, 138, 160, 160, 176, 176, 183, 183, 186, 186, 216, 216, 221, 221, 225, 225, 235, 235, 267, 267], "M": [87, 87, 126, 126, 128, 132, 151, 166, 184, 184, 201, 202, 202, 212, 213, 213, 220, 220, 220, 231, 236, 236, 247, 265], "R": [123, 123, 123, 123, 123, 123, 188, 188, 188, 188, 210, 210, 210, 210, 210, 210, 215, 215, 237, 237, 237, 237, 237, 237]}, "dispersion_cm-1": {"(ζ, 0, 0)": {"ζ = 0": [0, 0, 0, 101, 101, 101, 170, 170, 170, 178, 178, 178, 187, 187, 187, 207, 207, 207, 223, 223, 223, 250, 250, 275], "ζ = 1/8*": [24, 24, 46, 99, 99, 105, 168, 168, 173, 178, 182, 182, 185, 191, 191, 204, 208, 208, 218, 223, 223, 252, 255, 275], "ζ = 1/4*": [47, 47, 90, 95, 95, 115, 164, 164, 177, 180, 182, 185, 185, 202, 204, 204, 208, 211, 211, 222, 222, 256, 260, 273], "ζ = 3/8*": [65, 65, 89, 89, 126, 129, 161, 161, 176, 178, 181, 184, 184, 198, 213, 213, 214, 219, 219, 222, 222, 253, 262, 270], "ζ = 1/2": [77, 77, 82, 82, 138, 138, 160, 160, 176, 176, 183, 183, 186, 186, 216, 216, 221, 221, 225, 225, 235, 235, 267, 267]}, "(ζ, ζ, 0)": {"ζ = 0": [0, 0, 0, 101, 101, 101, 170, 170, 170, 178, 178, 178, 187, 187, 187, 207, 207, 207, 223, 223, 223, 250, 250, 275], "ζ = 1/8*": [33, 41, 60, 98, 103, 104, 166, 171, 172, 179, 184, 188, 189, 190, 192, 205, 206, 208, 217, 219, 222, 255, 257, 274], "ζ = 1/4*": [62, 82, 92, 106, 111, 113, 158, 173, 178, 182, 193, 195, 197, 200, 202, 206, 207, 208, 212, 218, 220, 260, 265, 270], "ζ = 3/8*": [81, 88, 115, 120, 124, 126, 153, 168, 187, 188, 194, 198, 199, 210, 210, 213, 213, 216, 217, 218, 222, 253, 260, 266], "ζ = 1/2": [87, 87, 126, 126, 128, 132, 151, 166, 184, 184, 201, 202, 202, 212, 213, 213, 220, 220, 220, 231, 236, 236, 247, 265]}, "(ζ, ζ, ζ)": {"ζ = 0": [0, 0, 0, 101, 101, 101, 170, 170, 170, 178, 178, 178, 187, 187, 187, 207, 207, 207, 223, 223, 223, 250, 250, 275], "ζ = 1/8*": [47, 47, 69, 101, 103, 103, 169, 170, 170, 185, 185, 188, 191, 193, 193, 205, 205, 207, 216, 219, 219, 258, 258, 274], "ζ = 1/4": [90, 90, 108, 108, 110, 113, 176, 176, 180, 192, 193, 193, 201, 201, 202, 202, 205, 209, 211, 218, 218, 265, 265, 267], "ζ = 3/8*": [116, 116, 117, 117, 119, 126, 187, 187, 191, 191, 200, 203, 203, 205, 208, 208, 208, 217, 219, 223, 223, 254, 256, 256], "ζ = 1/2": [123, 123, 123, 123, 123, 123, 188, 188, 188, 188, 210, 210, 210, 210, 210, 210, 215, 215, 237, 237, 237, 237, 237, 237]}}, "density_of_states": {"bin_width_cm-1": 20, "percent_of_modes": [0, 0, 1, 2, 7, 8, 7, 1, 8, 20, 25, 7, 5, 7]}, "mean_frequency_cm-1": 183, "mean_frequency_by_element_cm-1": {"Ti": 200, "Sb": 132}, "debye_temperature_of_the_mean_frequency_K": 351, "widest_gap_cm-1": 13, "branch_groups": [{"branches": 6, "range_cm-1": [0, 138], "kinetic_energy_percent": {"Sb": 74, "Ti": 26}}, {"branches": 18, "range_cm-1": [151, 275], "kinetic_energy_percent": {"Ti": 91}}], "zero_point_energy_meV_per_atom": 34.0, "vibrational_free_energy_meV_per_atom": {"50 K": 34, "100 K": 31, "200 K": 15, "298 K": -11, "600 K": -135, "1000 K": -358}, "vibrational_entropy_J_per_K_mol_atoms": {"50 K": 1.9, "100 K": 8.5, "200 K": 21.3, "298 K": 30.3, "600 K": 47.1, "1000 K": 59.7}, "isochoric_heat_capacity_J_per_K_mol_atoms": {"50 K": 5.0, "100 K": 14.5, "200 K": 21.5, "298 K": 23.3, "600 K": 24.5, "1000 K": 24.8}, "isochoric_specific_heat_at_298_K_J_per_g_K": 0.351, "mean_on_site_force_constant_N_per_m": {"Ti": 118, "Sb": 142}, "rms_displacement_along_one_axis_at_298_K_Å": {"Ti": 0.075, "Sb": 0.072}, "rms_displacement_along_one_axis_at_0_K_Å": {"Ti": 0.044, "Sb": 0.035}}, "measured": ["Measured: Debye temperature 251 K (polycrystal, calorimetric, T³ term of the low-temperature heat capacity)."], "structure": {"cell": {"a": 5.227}, "sites": [["Ti", "6c", 0.25, 0, 0.5], ["Sb", "2a", 0, 0, 0]], "relaxed_in": "r²SCAN", "starting_structure": "a measured one from the Crystallography Open Database"}, "ground_state": {"method": "r²SCAN", "program": "dft", "energy_above_hull_meV_per_atom": 0, "magnetic_order": "ferromagnetic"}, "notes_on_the_results": {"notes": ["Those differ slightly, which adds to the error of any difference between the runs, and can by itself fail a check.", "The zone's boundary is listed only where a wave doubles the cell. The softest mode there has 60% of its kinetic energy on Sb and 40% on Ti, and moves the atoms mostly across the wavevector.", "The forces are those of its calculated ferromagnetic order at 0 K.", "The remaining notes are on the crystal's structure and ground state.", "Learned potentials relaxed some other structures of this formula and put them higher, and DFT didn't calculate them, so one may still be lower."]}, "run_times": {"this_property": ["r²SCAN single point (8 atoms, 1,024 k-points, spin-polarised): 33 s on 4 vCPUs (AMD EPYC).", "r²SCAN single point, 8 runs (spin-polarised): from 74 s (8 atoms, 1,024 k-points) to 5.2 min (16 atoms, 512 k-points) on 16 vCPUs (AMD EPYC), summing to 30 min.", "r²SCAN single point, 2 runs (32 atoms, 256 k-points, spin-polarised): 35 to 51 min each on 16 vCPUs (AMD EPYC).", "phonopy, phonon spectrum and thermal properties from given force constants (8 atoms): 1 s on 4 vCPUs (Intel Xeon).", "phonopy, phonon density of states from given force constants (8 atoms): 1 s on 4 vCPUs (Intel Xeon).", "phonopy, phonon dispersion from given force constants (8 atoms): 1 s on 4 vCPUs (Intel Xeon).", "Together these used 31 vCPU-hours."]}}